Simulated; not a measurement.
{"guest": "Sb", "face": "Al₃Ta(110)", "about": "Sb in place of Al, from the face inwards. That bears on whether it gathers at the face of a growing film of Al3Ta, or is buried in it. The face was cut from the crystal with a = 3.85, c = 8.55 Å, with Al outermost.", "method": "Plane-wave PAW DFT in VASP 6.6.1, with its usual datasets at 450 eV. rev-vdW-DF2 made the structures, from the proposals of the learned potential PET-MAD. RPBE, BEEF-vdW and r²SCAN+rVV10 are single points on those, with all lengths scaled to each one's own lattice. The face is an ideal one, in a small cell with no other defect, and energies are electronic unless they say otherwise. The slab is Al42Ta12, 10.8 Å thick with its lowest 18 atoms held, in a cell of 0.70 nm² by 24.4 Å. Its k-mesh is 3×3 for structures and 4×4 shifted for energies, which are extrapolated from a Gaussian smearing of 0.2 eV, and have a dipole correction. The slab's runs have no spin, and each state was tested for a magnet from one start in rev-vdW-DF2. Against rev-vdW-DF2's, lengths are +0.9% in RPBE, +0.2% in BEEF-vdW, -0.5% in r²SCAN+rVV10. The guest is counted from SbH3 less 3/2 H2, in the gas, and the atom that it replaces from solid Al, which needn't be in equilibrium with this compound.", "search": "One Al atom was replaced in each of 4 of its planes, which belong to 2 unlike sublattices. Energies are compared within each. At each site, PET-MAD relaxed 32 starts up to 1.5 Å off the site, and DFT the lowest one or two that stayed within 2.4 Å of it and left the other atoms on theirs. Any structure in which whole planes of the film had slid was set aside, even if lower, since these values are for the unfaulted film. The guest may be lower between the atoms, on top of the face, or where a neighbour has filled the site, none of which is sought here, and nor is any barrier.", "known_errors": ["Our check against measurements, mostly quoted ones, had only lone atoms in pure metals, with no halogen and only two on a lattice site. It added the interstitials' zero-point energies. For the deepest H's energy against the enthalpy of solution in the bulk, in 14 cases (H), rev-vdW-DF2 was off by a mean 0.11 eV (24% of their mean size), and by 21% in the changes between them, which met our mark. The first figure is 42% in RPBE, 52% in BEEF-vdW and 23% in r²SCAN+rVV10. For the face's state against the deepest, beside the enthalpy of segregation, in 15 cases (C, S, Si and H), rev-vdW-DF2 was off by a mean 0.29 eV (23% of their mean size), and by 56% in the changes between them, which missed our mark. The first figure is 25% in RPBE, 25% in BEEF-vdW and 30% in r²SCAN+rVV10. Those on a lattice site were off by 0.70 eV (50%) and 0.75 eV (79%), against measurements that we had marked beforehand as weak.", "In random samples, the differences between a case's states and tops moved by a mean 0.01 eV (1% of their mean size) and at most 0.10 eV, in 174 cases, with two more k-points each way in rev-vdW-DF2. Lone atoms' formation energies then moved by a mean 0.01 eV (1% of their mean size) and at most 0.14 eV, in 171 cases. The Bader charges' grid wasn't tested.", "Our DFT code, a second code with its own datasets, differed on the energies between states and tops by a mean 0.02 eV (1% of their mean size) and at most 0.14 eV, in 122 cases, and in r²SCAN+rVV10 by a mean 0.02 eV (1% of their mean size) and at most 0.15 eV, in 122 cases. It didn't repeat the formation energies.", "On lattice sites, a larger slab moved those differences in rev-vdW-DF2 by a mean 0.11 eV (13% of their mean size) and at most 0.53 eV, in 18 cases, and the formation energies by a mean 0.09 eV (5% of their mean size) and at most 0.59 eV, in 20 cases.", "Between the atoms, a larger slab moved those differences in rev-vdW-DF2 by a mean 0.08 eV (4% of their mean size) and at most 0.37 eV, in 9 cases, and the formation energies by a mean 0.05 eV (4% of their mean size) and at most 0.20 eV, in 9 cases.", "With three times the starts, on the same potential, 1 of 119 states and 1 of 15 tops were new or over 0.05 eV lower."], "sites": [{"site_under_the_outermost_atoms_Å": 0.0, "sublattice": "A", "the_guest_lies": "in the site", "formation_energy_eV": {"rev-vdW-DF2": -1.78, "RPBE": -1.35, "BEEF-vdW": -1.67, "r²SCAN+rVV10": -1.75, "range": "0.43 eV, 26% of their mean size", "signs": "agree"}, "energy_over_that_at_5.3_Å_eV": {"rev-vdW-DF2": -1.74, "RPBE": -1.85, "BEEF-vdW": -1.88, "r²SCAN+rVV10": -1.88, "range": "0.14 eV, 8% of their mean size", "signs": "agree"}, "in_rev-vdW-DF2": {"move_off_the_site_Å": 0.48, "height_over_the_clean_face's_outermost_atoms_Å": 0.48, "nearest_neighbours_Å": {"Al": [2.83, 2.83, 2.99, 2.99, 3.06], "Ta": [3.1, 3.1]}, "bader_charge_e": -0.89, "largest_move_of_a_film_atom_Å": 0.08, "it_and_its_neighbours_Å": "Sb 0.00 0.00 0.48; Al 0.01 2.78 -0.04; Al -0.01 -2.78 -0.04; Al 2.16 1.36 -1.08; Al -2.16 -1.36 -1.08; Al 0.00 0.00 -2.58; Ta -2.14 1.38 -1.28; Ta 2.14 -1.38 -1.28"}}, {"site_under_the_outermost_atoms_Å": 1.1, "sublattice": "B", "the_guest_lies": "beside or over the vacancy, rather than in it", "formation_energy_eV": {"rev-vdW-DF2": -0.61, "RPBE": -0.22, "BEEF-vdW": -0.44, "r²SCAN+rVV10": -0.5, "range": "0.39 eV, 88% of their mean size", "signs": "agree"}, "energy_over_that_at_4.0_Å_eV": {"rev-vdW-DF2": -1.04, "RPBE": -1.16, "BEEF-vdW": -1.12, "r²SCAN+rVV10": -1.13, "range": "0.12 eV, 11% of their mean size", "signs": "agree"}, "in_rev-vdW-DF2": {"move_off_the_site_Å": 1.85, "height_over_the_clean_face's_outermost_atoms_Å": 0.8, "nearest_neighbours_Å": {"Al": [2.76, 2.76, 2.76, 2.76], "Ta": [3.31, 3.31]}, "bader_charge_e": -1.13, "largest_move_of_a_film_atom_Å": 0.11, "it_and_its_neighbours_Å": "Sb 0.00 0.00 0.80; Al 2.24 1.38 -0.03; Al -2.24 1.38 -0.03; Al 2.24 -1.38 -0.03; Al -2.24 -1.38 -0.03; Ta 0.00 2.65 -1.19; Ta 0.00 -2.65 -1.19"}}, {"site_under_the_outermost_atoms_Å": 4.0, "sublattice": "B", "the_guest_lies": "in the site", "formation_energy_eV": {"rev-vdW-DF2": 0.43, "RPBE": 0.94, "BEEF-vdW": 0.68, "r²SCAN+rVV10": 0.63, "range": "0.51 eV, 76% of their mean size", "signs": "agree"}, "in_rev-vdW-DF2": {"move_off_the_site_Å": 0.04, "height_over_the_clean_face's_outermost_atoms_Å": -3.93, "nearest_neighbours_Å": {"Ta": [2.72, 2.74, 2.74, 2.75], "Al": [2.93, 2.93, 2.93, 2.93, 2.96, 2.96, 2.96, 2.96]}, "bader_charge_e": -0.94, "largest_move_of_a_film_atom_Å": 0.1, "it_and_its_neighbours_Å": "Sb 0.00 0.00 -3.93; Ta 0.00 0.00 -1.21; Ta 0.00 -2.74 -3.95; Ta 0.00 2.74 -3.95; Ta 0.00 0.00 -6.67; Al 2.20 1.38 -2.57; Al 2.20 -1.38 -2.57; Al -2.20 -1.38 -2.57; Al -2.20 1.38 -2.57; Al -2.20 -1.38 -5.35; Al -2.20 1.38 -5.35; Al 2.20 -1.38 -5.35; Al 2.20 1.38 -5.35"}}, {"site_under_the_outermost_atoms_Å": 5.3, "sublattice": "A", "the_guest_lies": "in the site", "formation_energy_eV": {"rev-vdW-DF2": -0.04, "RPBE": 0.5, "BEEF-vdW": 0.21, "r²SCAN+rVV10": 0.13, "range": "0.54 eV, 245% of their mean size", "signs": "differ"}, "in_rev-vdW-DF2": {"move_off_the_site_Å": 0.06, "height_over_the_clean_face's_outermost_atoms_Å": -5.28, "nearest_neighbours_Å": {"Al": [2.79, 2.81, 2.81, 2.81, 2.99, 2.99, 3.01, 3.01], "Ta": [2.86, 2.86, 2.88, 2.88]}, "bader_charge_e": -1.18, "largest_move_of_a_film_atom_Å": 0.17, "it_and_its_neighbours_Å": "Sb 0.00 0.00 -5.28; Al 0.00 0.00 -8.07; Al 0.00 -2.81 -5.32; Al 0.00 2.81 -5.32; Al 0.00 0.00 -2.47; Ta 2.14 -1.35 -3.94; Ta -2.14 1.35 -3.94; Ta -2.14 -1.35 -6.64; Ta 2.14 1.35 -6.64; Al -2.26 -1.39 -3.89; Al 2.26 1.39 -3.89; Al -2.25 1.39 -6.71; Al 2.25 -1.39 -6.71"}}], "run_times": ["rev-vdW-DF2 single points on a crystal at several volumes in VASP, 2 runs (1 to 4 atoms): 364 to 444 s each on 16 vCPUs (AMD EPYC).", "RPBE single points on a crystal at several volumes in VASP, 2 runs (1 to 4 atoms): 19 to 73 s each on 16 vCPUs (AMD EPYC).", "BEEF-vdW single points on a crystal at several volumes in VASP, 2 runs (1 to 4 atoms): 347 to 571 s each on 16 vCPUs (AMD EPYC).", "r²SCAN+rVV10 single points on a crystal at several volumes in VASP, 2 runs (1 to 4 atoms): 100 to 232 s each on 16 vCPUs (AMD EPYC).", "a search with the learned potential PET-MAD, 5 runs (54 atoms): 33 to 71 s each on 16 vCPUs (AMD EPYC, Intel Xeon).", "rev-vdW-DF2 relaxation of a slab in VASP, with the learned potential PET-MAD choosing the steps, 7 runs (54 atoms): 323 to 757 s each on 16 vCPUs (AMD EPYC, Intel Xeon).", "rev-vdW-DF2 single point on a slab in VASP, with Bader's charges by critic2, 6 runs (54 atoms): 300 to 390 s each on 16 vCPUs (AMD EPYC, Intel Xeon).", "RPBE, BEEF-vdW and r²SCAN+rVV10 single points on a slab in VASP, 5 runs (54 atoms): 1,135 to 2,263 s each on 16 vCPUs (AMD EPYC, Intel Xeon).", "rev-vdW-DF2 test for spin in VASP, 5 runs (54 atoms): 811 to 1,366 s each on 16 vCPUs (AMD EPYC, Intel Xeon).", "rev-vdW-DF2 relaxation of a molecule, and its single points in four functionals, in VASP, 2 runs (2 to 4 atoms): 132 to 213 s each on 16 vCPUs (AMD EPYC)."]}